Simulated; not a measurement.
{"formula": "Na2CdGe2Se6", "space_group": "Cc", "property": "relaxed structure and ground state", "method": {"name": "PBE", "program": "VASP 6.6.1", "in_general": "The crystal is relaxed with density functional theory in VASP, a plane-wave PAW code, using PBE, a GGA functional, with spin. DFT starts from a learned potential's guess (PET-MAD or PET-OMat) where that lies near the starting structure, and from the starting structure too where the guess goes far. A few collinear magnetic orders are tried wherever a moment survives, and the relaxation keeps the starting symmetry unless such an order lowers it. All this is at 0 K, for perfectly ordered crystals, without zero-point energy, spin–orbit coupling, a Hubbard U or long-range dispersion forces. VASP gives the energies, forces and stresses, and our own optimiser moves the atoms and the cell, with the stress corrected for the finite cutoff."}, "structure": {"cell": {"a": 7.786, "b": 13.438, "c": 12.385, "beta": 99.04}, "sites": [["Na", "4a", 0, 0.0105, 0], ["Na", "4a", 0.1009, 0.2957, 0.6383], ["Cd", "4a", 0.1608, 0.2491, 0.293], ["Ge", "4a", 0.037, 0.3604, 0.0155], ["Ge", "4a", 0.3557, 0.0219, 0.7648], ["Se", "4a", 0.087, 0.0557, 0.2738], ["Se", "4a", 0.1163, 0.4299, 0.8491], ["Se", "4a", 0.3004, 0.3447, 0.137], ["Se", "4a", 0.3438, 0.1874, 0.8202], ["Se", "4a", 0.3591, 0.283, 0.4873], ["Se", "4a", 0.3861, 0.0054, 0.0742]], "relaxed_in": "PBE", "starting_structure": "a measured one from the Crystallography Open Database", "before_relaxation": {"space_group": "Cc", "cell": {"a": 7.589, "b": 13.182, "c": 12.069, "beta": 98.83}, "sites": [["Na", "4a", 0, 0.0066, 0], ["Na", "4a", 0.1046, 0.2986, 0.6273], ["Cd", "4a", 0.1699, 0.2499, 0.2908], ["Ge", "4a", 0.0473, 0.3611, 0.0121], ["Ge", "4a", 0.3636, 0.0231, 0.764], ["Se", "4a", 0.0953, 0.0565, 0.2735], ["Se", "4a", 0.1267, 0.4323, 0.845], ["Se", "4a", 0.3107, 0.345, 0.1345], ["Se", "4a", 0.35, 0.1882, 0.82], ["Se", "4a", 0.3757, 0.2842, 0.4832], ["Se", "4a", 0.3901, 0.0022, 0.0713]]}}, "values": {"volume_Å3_per_atom": 29.09, "density_g_per_cm3": 4.04, "formation_energy_eV_per_atom": -0.609, "band_gap_eV": 1.38, "least_direct_gap_eV": 1.38, "magnetic_order": "none"}, "measured": ["Measured at an unlisted temperature: a = 7.589 Å, b = 13.182 Å, c = 12.069 Å and β = 98.83° (Li et al., Dalton Transactions, 2017; COD 7041836). The relaxed volume is 7.3% larger. In the measured cell, the relaxed fractional coordinates put every atom within 0.11 Å of its measured place."], "notes_on_the_results": {"notes": ["Relaxed Na₂CdGe₂Se₆: space group Cc, 22 atoms in the primitive cell, 29.09 Å³ per atom, 4.04 g/cm³", "Neighbours: Na1 has 6 Se at 2.98 to 3.44 Å. Na2 has 5 Se at 2.96 to 3.19 Å. Cd has 4 Se (1 at 2.66, 1 at 2.68 and 2 at 2.69 Å) [CdSe₄ tetrahedron, angles 98 to 121°]. Ge1 and Ge2 have 4 Se at 2.33 to 2.46 Å [GeSe₄ tetrahedron, angles 98 to 117°]. Se1 and Se3 have 1 Ge at 2.36 Å, 1 Cd at 2.66 to 2.69 Å and 2 Na at 3.00 to 3.41 Å. Se2 and Se6 have 2 Ge at 2.43 to 2.46 Å (104 to 107° apart) and 2 Na at 3.00 to 3.44 Å. Se4 has 1 Ge at 2.33 Å, 1 Cd at 2.68 Å (Ge–Se–Cd 101°) and 1 Na at 3.07 Å. Se5 has 1 Ge at 2.37 Å, 1 Cd at 2.69 Å and 2 Na at 2.96 and 2.98 Å. The shortest Cd–Ge distance is 3.73 Å, Ge–Ge 3.87 Å and Na–Ge 3.97 Å.", "Formation energy: −0.609 eV per atom, from bcc Na (space group Im-3m), hcp Cd (space group P6_3/mmc), Ge (space group Fd-3m) and trigonal Se (space group P3_121).", "Magnetism: no moments survive from a start with parallel spins.", "Band gap (PBE): 1.38 eV, direct, at Γ."]}, "run_times": {"this_calculation": ["The learned potential PET-MAD, first guess at the structure, which DFT may not use (22 atoms): 14 s on 4 vCPUs (AMD EPYC).", "VASP, PBE single point, 2 runs (22 atoms): 63 s (12 k-points, spin-polarised, light settings) and 95 s (45 k-points) on 32 vCPUs (AMD EPYC).", "The learned potential PET-OMat, finite-difference Hessian to precondition DFT's relaxation (22 atoms): 12 s on 4 vCPUs (AMD EPYC).", "VASP, PBE relaxation (22 atoms, 12 k-points, 4 steps): 2.2 min on 32 vCPUs (Intel Xeon).", "VASP, PBE single point with band energies (22 atoms, 18 k-points, bands at 67 k-points): 4.9 min on 32 vCPUs (AMD EPYC).", "Together these used 5.2 vCPU-hours."]}}